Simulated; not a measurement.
{"formula": "ReO3Cl", "space_group": "P2_1/c", "property": "lattice thermal conductivity", "of": {"temperature_K": 300}, "method": {"name": "the phonons' Boltzmann equation with three-phonon, four-phonon and isotope scattering, and wave-like tunnelling between branches, on forces from r²SCAN+rVV10", "program": "The DFT code, phono3py 4.13 and FourPhonon 1.3, with our own scripts for the force constants", "known_error": "In our tests near 300 K, some in PBEsol, crystals that were too anharmonic for this method or had imaginary modes came out at 0.3 to 4 times the measured value."}, "notes": ["The crystal is taken as perfectly ordered, and any mixing of its elements on one kind of site, as in a solid solution, would usually lower the conductivity, and greatly if their masses differ widely.", "Wavevectors q are in the reciprocal axes of the conventional cell.", "The values leave out spin–orbit coupling.", "The remaining notes are on the crystal's structure and ground state.", "In a crystal of molecules, the gap in r²SCAN+rVV10 was typically 35 to 45% narrower than by G₀W₀ in our tests."], "caution": "Some of these results are doubtful; see the notes after them.", "structure": {"cell": {"a": 5.529, "b": 8.774, "c": 8.801, "beta": 123.32}, "sites": [["Re", "4e", 0.074, 0.2255, 0.269], ["O", "4e", 0.0748, 0.1688, 0.4541], ["O", "4e", 0.1982, 0.0925, 0.8095], ["O", "4e", 0.2755, 0.7293, 0.4104], ["Cl", "4e", 0.3509, 0.0677, 0.2306]], "relaxed_in": "r²SCAN+rVV10", "starting_structure": "a calculated one from the Materials Project"}, "values": {"conductivity_W_per_m_K": null}, "ground_state": {"method": "r²SCAN+rVV10", "program": "dft", "energy_above_hull_meV_per_atom": 0, "magnetic_order": "none"}, "notes_on_the_results": {"notes": ["The conductivity isn't settled, since the calculation gives its phonons a mean width of 9.8% of their frequencies, which is too wide for the method, whose limit is 8%. That width may be the method's error, since the crystal has stiff bonds, with phonons up to 1042 cm⁻¹, and where such bonds swing, as in a molecular ion, this method can overstate four-phonon scattering. Without four-phonon scattering, whose calculated rates are unsure once they are so high, the mean width would be 5.3%. The fitted force constants give no imaginary phonon.", "Much of the heat would pass by tunnelling between modes, which this method overestimates in a crystal of weakly bound layers, chains or molecules. The solution itself came to 0.54 W/(m K), as a mean over directions. That and the figures below may be far off, and count as no values. In our tests, crystals that were too anharmonic mostly came out at 0.4 to 0.9 times their measured conductivities, but CuI at 4 times. The force constants were fitted to the forces in 70 randomly displaced supercells, with Born charges found by perturbation theory with r²SCAN.", "By direction, the solution came to 0.54 W/(m K) along a, 0.51 along b and 0.64 along c, and its principal values are 0.48, 0.51 and 0.64. The lowest lies 6° from the normal to b and c. The lowest isn't settled, since much of it is tunnelling between modes, which this method overestimates across weakly bound layers or chains. The middle principal value, 0.51, may be too high, since 45% of it is tunnelling between modes, which this method overestimates across weakly bound chains or molecules.", "The heat capacity is 1.77 MJ/(m³ K). In displacements as large as classical thermal motion's, the cubic forces are 13% of the harmonic ones. The strongest bonds set that figure, which says little of a loosely held atom. Over all the modes, most of which carry little heat, the phonons' widths are on average 9.8% of their frequencies, and would be 5.3% without four-phonon scattering. Four-phonon collisions make 31% of the scattering of those that carry the heat.", "Half of the heat is carried by phonons below 31 cm⁻¹, and nine tenths below 197, in a spectrum that reaches 1042 and whose widest gap runs from 447 to 961. Half is carried by free paths of over 2.5 nm, in modes that hold 2.9% of the heat capacity. Half is carried by phonons that are faster than 1.3 km/s, and half by those that live longer than 2.2 ps. These medians follow whichever modes still carry the heat, so more scattering can raise them.", "By frequency, in steps of 25 cm⁻¹ from zero, the shares of the heat are 40, 31, 5, 3, 3, 2, 1, 6 and 5%, with 4% above 225. By branch, counted from the lowest at each wavevector, the first 6 carry 19, 21, 18, 5, 3 and 2%, and the other 54 together 31%.", "These are the 8 modes with the largest shares of the heat on this mesh of 441 wavevectors, each with its number of equivalent wavevectors, its frequency, speed and lifetime, and their joint share: branch 3 at q = (0, 0, 1/7), ×2, 13 cm⁻¹, 2.0 km/s, 12 ps, 1.6%; branch 3 at q = (0, 1/7, 0), ×2, 10 cm⁻¹, 1.9 km/s, 16 ps, 1.5%; branch 3 at q = (1/9, 1/7, −1/7), ×4, 20 cm⁻¹, 2.2 km/s, 4.6 ps, 1.3%; branch 2 at q = (1/9, 0, −1/7), ×2, 12 cm⁻¹, 1.6 km/s, 13 ps, 1.2%; branch 2 at q = (0, 1/7, 1/7), ×4, 9 cm⁻¹, 1.7 km/s, 8.0 ps, 1.2%; branch 3 at q = (0, 1/7, 1/7), ×4, 16 cm⁻¹, 1.8 km/s, 6.3 ps, 1.1%; branch 3 at q = (1/9, 1/7, 0), ×4, 19 cm⁻¹, 2.0 km/s, 4.8 ps, 1.1%; branch 3 at q = (1/9, 0, −1/7), ×2, 16 cm⁻¹, 2.3 km/s, 5.5 ps, 1.0%. The modes nearest Γ also stand for the longer waves that the mesh misses, so their shares, and those of the lowest frequencies, depend on the mesh. The four-phonon rates are sampled at random, so the lifetime and share of a mode that is scattered mostly that way can be far off.", "It would be 31% higher without four-phonon scattering, the same with one isotope of each element, and the same by relaxation times, which treat every collision as resisting the flow. Tunnelling between modes gives 45% of it, or 0.24 W/(m K), which is left out of the shares of the heat above. Our own correction for the longest sound waves, which phono3py's mesh samples poorly, gives 5% of the conductivity. In grains of 100 nm, whose walls scatter every phonon, it is 0.53 W/(m K), or 98% as much. That includes 0.24 W/(m K) of tunnelling, which was calculated again with the walls' scattering added to the modes' widths. Of the heat in those grains, tunnelling aside, half is carried below 32 cm⁻¹ and nine tenths below 200, and the lowest three branches carry 56%. Tunnelling isn't calculated again for the mean values without four-phonon scattering and with one isotope of each element, but is held at 0.24 W/(m K).", "By the fitted force constants, the lowest optical mode at Γ is 31 cm⁻¹, with 71% of its kinetic energy on Re and 22% on O; and the lowest mode of the waves that double the cell, at q = (0, 1/2, 0), is 20 cm⁻¹, with 69% of its kinetic energy on Re, 19% on O and 11% on Cl. Under 40 cm⁻¹ the fit can be off by tens of cm⁻¹, and can hide a weak instability. A mode can be low because its atoms are heavy, so these shares needn't show which atom is held most loosely.", "At 300 K its phonons are strongly damped. Heat then also shifts their frequencies, which is left out, and can change the value by a third or more. The widths and the four-phonon share may be too high, and the conductivity too low, since the crystal has stiff bonds, with phonons up to 1042 cm⁻¹, and where such bonds swing, as in a molecular ion, this method can overstate four-phonon scattering.", "A separate calculation of its harmonic spectrum, by frozen waves, found no imaginary mode at its own wavevectors."]}, "run_times": {"this_property": ["Drawing of randomly displaced supercells: 3 s on 4 vCPUs (AMD EPYC).", "r²SCAN+rVV10 single point, 74 runs: from 5 s (60 atoms, 4 k-points) to 43 s (60 atoms, 2×2×2 k-mesh) on 16 vCPUs, summing to 17 min.", "r²SCAN DFPT permittivity and Born charges with their ground state (20 atoms, 24 k-points, further k-points of its own for the field's response): 21 s on 16 vCPUs (Intel Xeon).", "phono3py and FourPhonon, phonon Boltzmann transport with three-phonon scattering and randomly sampled four-phonon processes, after a fit of force constants to given forces (20 atoms, 441 three-phonon q-points): 6.0 min on 16 vCPUs (Intel Xeon).", "Together these used 6.3 vCPU-hours."]}}